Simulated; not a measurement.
{"formula": "CaBO2(OH)", "space_group": "P2_1/c", "property": "relaxed structure and formation energy", "method": {"name": "r²SCAN", "program": "dft", "known_error": "On oxides and halides in our tests, it missed measured formation enthalpies by 0.07 eV per atom and volumes by 1% on average. Its competing phases and elements may have used any of our builds. Put on one zero, their energies agreed within 0.13 meV per atom in nine of ten, but about one magnetic run in fifty ended in another state."}, "notes": ["A learned potential took the relaxation's first steps, and DFT finished it. No distortion of lower symmetry was looked for, except any that an order of spins or orbitals brings, so the crystal may be unstable against one.", "The hull is built from a list of measured and predicted phases of these elements, in the same method. Most of those were relaxed by a learned potential and then loosely by DFT, which in a few left the potential's cell as it was.", "A label such as O1 counts that element's sites, in the structure's order.", "The formation energy is relative to fcc Ca, H₂ molecules, α-rhombohedral B and O₂ molecules.", "The gap in r²SCAN is typically 20 to 30% too narrow, by our tests."], "caution": "Some of these results are doubtful; see the notes after them.", "values": {"formation_energy_eV_per_atom": -2.576, "energy_above_hull_meV_per_atom": 0, "cohesive_energy_eV_per_atom": 5.76, "band_gap_eV": 5.69, "gap_is_direct": true, "least_direct_gap_eV": 5.69, "density_g_per_cm3": 2.61, "volume_Å3_per_atom": 10.58, "magnetic_order": "none", "dimensions_of_bonding": 3, "is_polar": false, "nearest_neighbours_Å": {"H–O": 1.01, "B–O": 1.36, "Ca–O": 2.32}, "neighbours": {"Ca": "6 O at 2.32 to 2.40 Å [CaO₆ octahedron, angles 80 to 112°; 1 more O at 3.16 Å]", "H": "1 O at 1.01 Å, facing 1 O at 1.59 Å (O–H···O 173°)", "B": "3 O (2 at 1.36 and 1 at 1.41 Å)", "O1": "1 H at 1.01 Å, 1 B at 1.41 Å and 1 Ca at 2.38 Å", "O2": "1 B at 1.36 Å and 3 Ca (2 at 2.39 and 1 at 2.40 Å)", "O3": "1 B at 1.36 Å and 2 Ca at 2.32 and 2.35 Å"}, "shortest_distances_of_other_pairs_Å": {"Ca–Ca": 3.55}, "lowest_mixture_of_other_formulas": [{"formula": "Ca3[B3O3(OH)6]2·2H2O", "space_group": "C2/c", "share_of_atoms": 0.469, "formation_energy_eV_per_atom": -1.938}, {"formula": "Ca3(BO3)2", "space_group": "R-3c", "share_of_atoms": 0.344, "formation_energy_eV_per_atom": -3.146, "structure_is_from": "the Materials Project"}, {"formula": "Ca2B2O5", "space_group": "P2_12_12_1", "share_of_atoms": 0.188, "formation_energy_eV_per_atom": -3.066, "structure_is_from": "the Materials Project"}], "energy_above_that_mixture_meV_per_atom": -11}, "measured": ["Measured: volume 10.61 Å³/atom (diffraction)."], "structure": {"cell": {"a": 3.549, "b": 9.538, "c": 8.035, "beta": 110.96}, "sites": [["Ca", "4e", 0.0787, 0.0073, 0.2881], ["H", "4e", 0.2032, 0.7379, 0.6481], ["B", "4e", 0.2886, 0.2369, 0.0748], ["O", "4e", -0.0085, 0.1679, 0.9318], ["O", "4e", 0.3104, 0.1204, 0.5738], ["O", "4e", 0.4793, 0.6534, 0.2903]], "relaxed_in": "r²SCAN", "before_relaxation": {"source": "a calculated one from the Materials Project", "space_group": "P2_1/c", "cell": {"a": 3.598, "b": 9.586, "c": 8.182, "beta": 111.33}, "sites": [["Ca", "4e", 0.0819, 0.0073, 0.2911], ["H", "4e", 0.1928, 0.736, 0.6439], ["B", "4e", 0.297, 0.2359, 0.078], ["O", "4e", 0.0058, 0.1659, 0.9352], ["O", "4e", 0.3142, 0.1204, 0.5754], ["O", "4e", 0.4718, 0.6546, 0.2857]]}}, "notes_on_the_results": {"notes": ["Through its 6 O, Ca shares edges with 4 Ca, and corners with 6 B. Through its 3 O, B shares corners with 6 Ca.", "Learned potentials relaxed some other structures of this formula and put them higher, and DFT didn't calculate them, so one may still be lower. The nearest is in space group P2_1, and is estimated to lie about 10 meV per atom higher.", "The relaxed crystal is itself among the listed phases, one from the Materials Project, and the Materials Project or the COD lists a sample in its space group.", "No moments survive from a start with parallel spins.", "The band gap is direct, at Γ. The valence bands are as high at a point near k = (0.11, 0, −0.21), to within 0.01 eV. Here k is in the reciprocal axes of the conventional cell."]}, "run_times": {"relaxation_and_ground_state": ["r²SCAN single point (24 atoms, 40 k-points, spin-polarised): 16 s on 4 vCPUs (AMD EPYC).", "r²SCAN single point (24 atoms, 162 k-points): 8 s on 16 vCPUs (AMD EPYC).", "r²SCAN relaxation (24 atoms, 40 k-points, 6 steps): 7 s on 16 vCPUs (AMD EPYC).", "r²SCAN single point with band energies (24 atoms, 40 k-points, bands at 107 k-points): 10 s on 16 vCPUs (AMD EPYC).", "r²SCAN single point with band energies, 2 runs (24 atoms, 40 k-points): 11 s (bands at 10 k-points) and 14 s (bands at 16 k-points) on 4 vCPUs (AMD EPYC).", "Together these used 9.4 vCPU-minutes."]}}